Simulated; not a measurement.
{"material": "amorphous Hf₅₉Si₄₁ oxide", "family": "amorphous high-κ oxides", "design": {"base": "Hf", "second": "Si", "second_percent": 41, "third": null, "third_percent": 0, "fourth": null, "fourth_percent": 0, "nitrogen": 0}, "nominal_atomic_percent": {"Hf": 19.67, "O": 66.67, "Si": 13.67}, "method": "The learned potential PET-MAD-S 1.6 cooled 6 melts of about 102 atoms (starting temperature 4200 to 4500 K) at 91 to 98 K/ps, with its pressure corrected to DFT's, to 45% of their starting temperature, and then to 300 K in a few ps. r²SCAN+rVV10 then relaxed each glass's atoms and volume at 0 K. Springs kept the hot anions from pairing. So fast a quench leaves more disorder than a real glass has, and the composition may really crystallise or unmix. VASP then calculated the cells in r²SCAN+rVV10 at one k-point, without spin. A cell counts as relaxed if no force is over 0.15 eV/Å. A learned potential proposes how the ions follow a strain or a field, and directions in which it slides are pinned. That can leave one cell's modulus a fifth too high. The moduli are Voigt's averages, an upper bound. Neighbours are counted within 1.32 times the cation's usual distance to its three nearest anions, and their means are over the cations. The mean bond length averages each kind of bond's median. The formation energy is from the elements' crystals and molecules, whose runs had their own cutoff and k-meshes, with no correction. The electrons' responses are plain r²SCAN's. The spectrum is of independent electrons on a finer mesh, with the empty bands raised by HSE06's shift. Tauc's line is fitted where α is 30,000 to 200,000 per cm, and no gap is given where it ends well below the cells' lowest transitions. The index is at 633 nm, from ε∞ in a finite field, with that spectrum's dispersion.", "check_against_measurements": {"summary": "Against measurements on dense films and bulk glasses of oxides and oxynitrides, this method's mean error, and its root-mean-square error in a change, were: density 1% low and 5% (45 cases); Young's modulus 18% low and 21% (29 cases); index 1% high and 3% (34 cases); dielectric constant κ 3% low and 37% (76 cases); Tauc gap 13% low and 23% (31 cases, and 1 with no value). Over amorphous materials of all sorts, they were 1% high and 2% for 50 bond lengths, and 1% high and 13% for 53 coordination numbers. No formation energy or thermal conductivity was compared.", "properties": {"density": {"bar": "met", "least_change_taken_as_resolved": "12%"}, "Young's modulus": {"bar": "missed, with an error in a change of 21% (23% among films), against a bar of 11% and 64% for predicting no change", "least_change_taken_as_resolved": "26%"}, "refractive index": {"bar": "missed, with an error in a change of 4.1% among films, against a bar of 3.5% and 19% for predicting no change", "least_change_taken_as_resolved": "7%"}, "dielectric constant κ": {"bar": "missed, with an error in a change of 37% (45% among films), against a bar of 15% and 90% for predicting no change", "least_change_taken_as_resolved": "57%"}, "Tauc gap": {"bar": "missed, with an error in a change of 23%, against a bar of 9% and 39% for predicting no change", "least_change_taken_as_resolved": "26%"}, "mean bond length": {"bar": "missed, with an error in a change of 2.7% among films, against a bar of 2% and 22% for predicting no change", "least_change_taken_as_resolved": "4%"}, "mean coordination number": {"bar": "missed, with an error in a change of 13% (15% among films), against a bar of 10% and 69% for predicting no change", "least_change_taken_as_resolved": "17%"}}}, "density_g_per_cm3": {"mean": 6.307, "standard_error": 0.113, "cells": 6}, "youngs_modulus_gpa": {"mean": 104.16, "standard_error": 8.521, "cells": 6}, "refractive_index": {"mean": 1.84, "standard_error": 0.02, "cells": 4}, "static_dielectric_constant": {"mean": 11.457, "standard_error": 0.654, "cells": 4}, "tauc_gap_ev": {"mean": 5.903, "standard_error": 0.07, "cells": 4}, "mean_coordination": {"mean": 5.296, "standard_error": 0.05, "cells": 6}, "mean_bond_length_angstrom": {"mean": 1.953, "standard_error": 0.005, "cells": 6}, "formation_energy_ev_per_atom": {"mean": -3.365, "standard_error": 0.007, "cells": 6}, "reuss_lower_bound_on_youngs_modulus_gpa": 90.825, "neighbours": {"Hf": {"O": {"number": 6.133, "median_distance_angstrom": 2.101}}, "O": {"Hf": {"number": 1.813, "median_distance_angstrom": 2.101}, "Si": {"number": 0.835, "median_distance_angstrom": 1.632}}, "Si": {"O": {"number": 4.084, "median_distance_angstrom": 1.632}}}, "spectrum": {"note": "Near and below the gap it includes the defect states that so fast a quench leaves.", "photon_energy_ev": [4.9, 5.4, 5.9, 6.4, 6.9, 7.4, 7.9, 8.4, 8.9], "epsilon_2": [0.0, 0.001, 0.033, 0.272, 0.944, 1.947, 2.925, 3.515, 3.669]}, "notes_on_the_results": {"remarks": ["HSE06's highest filled and lowest empty levels at Γ, which may be a defect's, lie 6.07, 5.77, 5.61, 5.43 eV apart in the cells. It puts the six levels on each side of the gap 1.16 eV further apart, on average, than r²SCAN does.", "Tauc's line is fitted to the cells' mean r²SCAN spectrum of independent electrons, raised by that much, where α is 30,000 to 200,000 cm⁻¹. α first reaches 10,000 cm⁻¹ at 6.10 eV and 100,000 cm⁻¹ at 6.80 eV.", "The cells' own indices are 1.897, 1.826, 1.808, 1.826, and those cells' mean density is 6.360 g/cm³."]}, "run_times": ["melt and quench on the learned potential PET-MAD-S 1.6 (with VASP's single points, to correct its pressure), 5 runs (99 to 102 atoms): 5,980 to 8,177 s each on 4 vCPUs (AMD EPYC).", "r²SCAN+rVV10 relaxation in VASP, 6 runs (99 to 102 atoms): 258 to 719 s each on 16 vCPUs (AMD EPYC, Intel Xeon).", "r²SCAN response to a field in VASP, 4 runs (102 atoms): 1,196 to 2,881 s each on 16 vCPUs (AMD EPYC, Intel Xeon).", "r²SCAN+rVV10 force constants in VASP, 4 runs (102 atoms): 516 to 762 s each on 16 vCPUs (AMD EPYC, Intel Xeon).", "r²SCAN+rVV10 elastic constants in VASP, 6 runs (99 to 102 atoms): 845 to 1,359 s each on 16 vCPUs (AMD EPYC, Intel Xeon).", "HSE06 levels in VASP, 4 runs (102 atoms): 194 to 267 s each on 16 vCPUs (AMD EPYC, Intel Xeon).", "r²SCAN optical spectrum in VASP, 4 runs (102 atoms): 442 to 910 s each on 16 vCPUs (AMD EPYC, Intel Xeon).", "melt and quench on the learned potential PET-MAD-S 1.6 (102 atoms): 8,624 s on 4 vCPUs (AMD EPYC)."]}